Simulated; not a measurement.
{"step": "Zr(CH3NCH2)* → Zr* + CH3NCH2*", "face": "ZrSi₂(021)", "about": "Part of a network of reactions for the thermal atomic layer deposition of ZrSi2 on itself. The slab was cut from the crystal at rev-vdW-DF2's lattice (a = 3.698, b = 14.789, c = 3.674 Å), and is 8.9 Å thick, with its lowest 56% of atoms held and Si outermost. In rev-vdW-DF2 it had the lowest surface energy, by only 2.8%, of 36 endings of 9 low-index faces that aren't polar, each in its smallest cell, at chemical potentials midway between those of the film's equilibria with its two neighbouring solids. In rev-vdW-DF2's tests of this slab with Cl, CO and an adatom, a finer k-mesh than the energies' moved an energy of adsorption by up to 0.02 eV (1.3%), a wider cell (where the site was the same) by 0.03 eV (2.3%), and more held layers by 0.10 eV (7.1%), where the percentages are of those energies' mean size. By rev-vdW-DF2's static energies this ending would take up more Si even at the film's Si-poor limit, so a lone fragment here binds to a face that would probably be partly covered.", "method": "Plane-wave PAW DFT in our DFT code. rev-vdW-DF2 made the structures and vibrations, from starts that learned potentials proposed, and r²SCAN+rVV10, optB88-vdW and RPBE are single points on those structures. optB88-vdW is close kin to rev-vdW-DF2, so their agreement shows little, and RPBE has no dispersion, so it binds large fragments too weakly. A star marks what is adsorbed. Each fragment is alone in its cell on a clean face, where a film that grows is crowded and rough. Energies are electronic, with no zero-point energy unless they say so. The slab is Zr18Si36, with its lowest 30 atoms held, in a cell of 0.92 nm² by 27.5 Å, with a dipole correction. Its k-mesh is 2×2 shifted for structures and 3×3 for energies, which are extrapolated from a Gaussian smearing of 0.2 eV. Each energy had a search for lower electronic states. rev-vdW-DF2's also tested for a magnet, and the other methods have spin only where it found one. Wavenumbers are with the slab held still, so by the reduced mass the stretch of a bond to one of its atoms is too low, by up to about half where that atom is much the lighter. Reactants and products are each at their lowest found, and apart, from runs that aren't among those timed here. Atoms count as bonded within 1.22 times the sum of their covalent radii plus 0.1 Å, and hollows of different stacking aren't told apart.", "search": "The learned potential PET-MAD began 18 scans and 40 guesses with the bonds half made, and refined the lowest, which it also tried at 24 other places. Another learned potential climbed from 32 copies of the lowest tops. DFT tried 4 of the lowest paths, and a lower one may exist. Moves between sites and conformers are taken to be faster than the step. One calculator jumped between all these structures, which is the likely cause of any warning on its trajectory's energy.", "known_errors": ["Against 15 barriers of small molecules on Ru, Rh, Ir and NiAl, derived from measurements (three are those of functionals that match molecular beams, one of them RPBE), the mean absolute error was 0.41 eV (46% of the mean size) in rev-vdW-DF2, 0.50 (55%) in r²SCAN+rVV10, 0.35 (39%) in optB88-vdW and 0.16 (18%) in RPBE. On average rev-vdW-DF2 put the 7 from the gas 0.56 eV (77%) too low, the 5 splittings on the surface 0.29 eV (31%) too low and the 3 recombinations 0.28 eV (22%) too high. In rev-vdW-DF2, 29 differences between them of over 0.2 eV (0.87 on average) were 58% off, and 86% had the right sign. So rev-vdW-DF2 missed our pass mark (0.2 eV and 25%, with differences under 50% off and 85% right in sign). RPBE met it. Trends between faces are barely tested. No measured case had a halogen, a precursor or a large ligand, or was on Mo or a silicide.", "In all 26 whole reactions that were checked against tabulated enthalpies (of metal halides, carbonyls and RuO₄), all four methods put the way from the gaseous precursor to the film too far uphill, by a mean 1.6 to 1.9 eV a molecule (47% to 57% of the mean size). Their spread doesn't show this error, and how it's shared among the steps is unknown.", "A random 162 steps were searched again on PET-MAD alone, about three times as hard and from another seed. In rev-vdW-DF2 its top was over 0.1 eV lower (about 14% of a typical barrier) in 24, and that much higher in 11. Only 10 of the lower ones were converged saddles that lead to the products, and those were at most 0.5 eV lower.", "As a test of the program alone, VASP made r²SCAN+rVV10 single points on the same structures for 1099 steps of smaller fragments without spin. Its barriers differed from our DFT code's by a mean 0.004 eV (0.6% of their mean size), and by at most 0.03."], "outcome": "The top is a saddle that was converged on DFT's forces, with a negative curvature along its mode. DFT relaxations from its two sides gave the structures before and after it. Those could stop at 0.05 eV/Å, so either may be a shelf and no true minimum.", "top_above_the_reactants_eV": {"rev-vdW-DF2": 1.11, "r²SCAN+rVV10": 1.18, "optB88-vdW": 1.14, "RPBE": 1.52, "range": "0.41 eV, 33% of their mean size (0.07 eV without RPBE)"}, "reaction_energy_eV": {"rev-vdW-DF2": 0.13, "r²SCAN+rVV10": 0.07, "optB88-vdW": 0.17, "RPBE": 0.52, "range": "0.45 eV, 202% of their mean size (0.10 eV without RPBE)", "signs": "agree"}, "rates": {"about": "By transition-state theory, at kT/h over the highest in free energy of the top and the two sides, with no tunnelling, diffusion or count of equivalent paths. Where two fragments meet, a constant is per site, and is to be multiplied by both coverages. The adsorbate's atoms vibrate harmonically on a rigid slab, with imaginary modes and those under 50 cm⁻¹ raised to that, which understates the entropy of what is loosely bound.", "°C": [200, 300, 400], "forward": {"rev-vdW-DF2_zero_point_change_to_the_top_eV": -0.02, "rev-vdW-DF2_prefactor_over_the_top_at_300_°C_per_s": "1.7e+12", "log10_rate_constant_per_s": {"rev-vdW-DF2": [0.6, 2.6, 4.1], "r²SCAN+rVV10": [-0.2, 2.0, 3.5], "optB88-vdW": [0.2, 2.3, 3.8], "RPBE": [-3.8, -1.0, 1.0], "range": [4.4, 3.6, 3.1], "range_without_RPBE": [0.8, 0.6, 0.6]}}, "backward": {"rev-vdW-DF2_zero_point_change_to_the_top_eV": -0.06, "rev-vdW-DF2_prefactor_over_the_top_at_300_°C_per_s": "1.7e+13", "log10_rate_constant_per_s": {"rev-vdW-DF2": [3.3, 5.1, 6.3], "r²SCAN+rVV10": [1.9, 3.9, 5.3], "optB88-vdW": [3.4, 5.2, 6.4], "RPBE": [3.1, 4.9, 6.2], "range": [1.5, 1.3, 1.1], "range_without_RPBE": [1.5, 1.3, 1.1]}}}, "in_rev-vdW-DF2": {"apart": {"Zr(CH3NCH2)*": "Zr to 4 Si and 2 Zr; C to 1 Si", "Zr*": "Zr to 4 Si and 3 Zr", "CH3NCH2*": "C to 1 Si; N to 1 Si and 1 Zr"}, "along_the_path": {"before": {"eV_against_the_top_on_the_structures_mesh": -0.54, "parting_Zr1–N5_Å": 2.14, "bonded": "Zr to 4 Si and 2 Zr; C to 1 Si; N to 1 Zr"}, "top": {"eV_against_the_top_on_the_structures_mesh": 0.0, "parting_Zr1–N5_Å": 3.1, "bonded": "Zr to 4 Si and 3 Zr; C to 1 Si; N to 1 Zr"}, "after": {"eV_against_the_top_on_the_structures_mesh": -0.37, "parting_Zr1–N5_Å": 4.06, "bonded": "Zr to 4 Si and 3 Zr; C to 1 Si; N to 2 Zr"}}, "at_the_top": {"bonds_to_the_slab_Å": {"Zr1–Si(s)": [2.59, 2.61, 2.7, 3.13], "Zr1–Zr(s)": [2.89, 3.05, 3.77], "C2–Si(s)": [1.92], "N5–Zr(s)": [2.2]}, "own_bonds_Å": {"C2–H3": 1.11, "C2–H4": 1.11, "C2–N5": 1.46, "N5–C6": 1.46, "C6–H7": 1.11, "C6–H8": 1.11, "C6–H9": 1.1}, "bader_charge_e": -0.13, "bader_charges_e": {"Zr1": 1.06, "C2": -0.34, "H3": 0.0, "H4": 0.0, "N5": -1.13, "C6": 0.3, "H7": 0.01, "H8": -0.03, "H9": -0.0}, "work_function_eV": {"clean": 4.95, "with_it": 3.77}, "d_band_centre_of_the_bonded_atoms_when_clean_eV": 1.3, "largest_move_of_a_slab_atom_Å": 0.48, "wavenumbers_cm-1": "41i 94 109 135 155 171 179 264 284 377 630 725 916 1053 1069 1106 1142 1199 1371 1396 1411 1426 2791 2804 2845 2891 2945", "structure_Å": "Zr1 0.00 0.00 0.61; C2 -3.91 -1.43 1.48; H3 -3.93 -0.59 2.22; H4 -4.33 -2.32 2.01; N5 -2.55 -1.71 1.01; C6 -1.82 -2.33 2.11; H7 -2.34 -3.23 2.48; H8 -1.75 -1.63 2.97; H9 -0.81 -2.64 1.80; Si(s) 0.44 -0.22 -2.04; Zr(s) 2.71 -1.77 -1.31; Zr(s) -0.06 2.48 -1.16; Zr(s) -2.24 -0.86 -1.00; Si(s) 0.18 -2.32 -0.53; Si(s) 2.25 0.95 -0.31; Si(s) -2.51 1.78 0.05; Si(s) -5.07 -0.97 0.03"}}, "run_times": ["a search for a fragment's poses with the learned potential PET-MAD (63 atoms): 347 s on 16 vCPUs (AMD EPYC).", "a search for a step's saddles with the learned potential PET-MAD (63 atoms): 947 s on 16 vCPUs (AMD EPYC).", "rev-vdW-DF2 search for a saddle and its ends in our DFT code, with the learned potential PET-MAD choosing the steps, 2 runs (63 atoms): 388 to 490 s each on 16 vCPUs (AMD EPYC, Intel Xeon).", "rev-vdW-DF2 relaxation of a slab in our DFT code (54 atoms): 18 s on 16 vCPUs (AMD EPYC).", "rev-vdW-DF2 single point on a slab in our DFT code, with a search for lower electronic states, 3 runs (54 to 63 atoms): 10 to 330 s each on 16 vCPUs (AMD EPYC, Intel Xeon).", "r²SCAN+rVV10 single point on a slab in our DFT code, with a search for lower electronic states, 2 runs (54 to 63 atoms): 223 to 227 s each on 16 vCPUs (Intel Xeon).", "optB88-vdW single point on a slab in our DFT code, with a search for lower electronic states, 2 runs (54 to 63 atoms): 57 to 75 s each on 16 vCPUs (Intel Xeon).", "RPBE single point on a slab in our DFT code, with a search for lower electronic states, 2 runs (54 to 63 atoms): 19 to 42 s each on 16 vCPUs (AMD EPYC, Intel Xeon).", "searches for saddles and their ends with a learned potential, and not DFT (63 atoms): 39 s on one shared H100.", "rev-vdW-DF2 force constants of an adsorbate by finite differences in our DFT code, 2 runs (63 atoms): 245 to 460 s each on 16 vCPUs (AMD EPYC, Intel Xeon)."]}